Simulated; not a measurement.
{"formula": "FeNi3", "space_group": "R-3m", "property": "orbital make-up of the electronic states", "method": {"name": "r²SCAN, with Löwdin's projections of the states", "program": "our DFT code", "known_error": "In our tests on 61 crystals, our DFT code and VASP agreed within 0.05 eV on a centre and 1 point on a share nine times in ten, but another choice of orbitals often changes a share by 10 to 60% of itself, and typically moves a centre by 0.1 eV, or by 0.3 for an early metal's d and 0.7 for a metal's p."}, "notes": ["Our DFT code projects the states on free atoms' orbitals, made orthogonal by Löwdin's method, and our own script averages over energy, so counts and shares are approximate.", "A shell's centre is the mean energy of the middle 80% of its filled states, over all its element's atoms, and its marks are the means around their 10% and 90% points. Its count includes its share of the bonds, so a formally empty shell has one too.", "Energies are from the Fermi level, and states are counted down to −12 eV. A shell may have gaps between its marks, so its centre is a mean and needn't be a level. Weight in a distant band can pull a mark far out, and the centre too.", "Densities of states are of both spins, and are converged to about 5%, except beside narrow peaks and in dips. Those at the Fermi level are averaged over about 0.1 eV, so beside a steep edge they take in its tail.", "The rest of the states lies in shells that aren't named, such as most elements' outer s, or in no orbital, as between the atoms. Most metals' empty p shells aren't projected on, so their neighbours' counts and shares take in part of that weight.", "The remaining notes are on the crystal's structure and ground state.", "r²SCAN puts the magnetic metals Cr, Fe and Co too low in energy beside many of their compounds, so one that has been made can seem unstable, most of all where that element is among its competing phases.", "r²SCAN can give a metal moments that are too large, or that the real one lacks, and can choose the wrong order."], "values": {"filled_shells": {"Fe 3d": {"electrons_per_atom": 6.7, "centre_eV": -2.97, "lower_mark_eV": -5.2, "upper_mark_eV": -0.9}, "Ni 3d": {"electrons_per_atom": 8.8, "centre_eV": -2.33, "lower_mark_eV": -4.3, "upper_mark_eV": -0.8}}, "states_at_the_fermi_level_per_eV_per_atom": 0.86, "mean_states_per_eV_per_atom_in_ranges_from_the_fermi_level": {"−1.5 to 0 eV": 1.59, "−0.3 to 0 eV": 0.95, "0 to 0.3 eV": 1.04, "0 to 1.5 eV": 0.76}, "shares_at_the_fermi_level_percent": {"Ni 3d": 72, "Fe 3d": 17, "the rest": 11}, "states_at_the_fermi_level_per_eV_per_atom_of_its_element": {"Fe 3d": 0.57, "Ni 3d": 0.82}}, "structure": {"cell": {"a": 2.481, "c": 24.416}, "sites": [["Fe", "3a", 0, 0, 0], ["Ni", "3b", 0, 0, 0.5], ["Ni", "6c", 0, 0, 0.2495]], "relaxed_in": "r²SCAN", "starting_structure": "a calculated one from the Materials Project"}, "ground_state": {"method": "r²SCAN", "program": "our DFT code", "energy_above_hull_meV_per_atom": 122, "magnetic_order": "ferromagnetic"}, "notes_on_the_results": {"notes": ["Within 1.5 eV of the Fermi level the density of states, per eV and atom and averaged over about 0.1 eV, is highest (2.96) at −1.15 eV. Within 1.5 eV of the Fermi level it is lowest (0.58) at the upper end of that range.", "The remaining notes are on the crystal's structure and ground state.", "The crystal lies 122 meV per atom above another structure of this formula, a measured one (COD 9013941) in space group Pm-3m."]}, "run_times": {"this_property": ["Our DFT code, r²SCAN single point with density of states (4 atoms, 16×16×16 k-mesh, 30×30×30 k-mesh for the density of states, spin-polarised): 59 s on 16 vCPUs (AMD EPYC)."]}}